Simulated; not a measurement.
{"formula": "Cr4AlSiC2", "space_group": "P-6m2", "property": "orbital make-up of the electronic states", "method": {"name": "r²SCAN, with Löwdin's projections of the states", "program": "our DFT code", "known_error": "In our tests on 61 crystals, our DFT code and VASP agreed within 0.05 eV on a centre and 1 point on a share nine times in ten, but another choice of orbitals often changes a share by 10 to 60% of itself, and typically moves a centre by 0.1 eV, or by 0.3 for an early metal's d and 0.7 for a metal's p."}, "notes": ["Our DFT code projects the states on free atoms' orbitals, made orthogonal by Löwdin's method, and our own script averages over energy, so counts and shares are approximate.", "A shell's centre is the mean energy of the middle 80% of its filled states, over all its element's atoms, and its marks are the means around their 10% and 90% points. Its count includes its share of the bonds, so a formally empty shell has one too.", "Energies are from the Fermi level, and states are counted down to −17 eV. A shell may have gaps between its marks, so its centre is a mean and needn't be a level. Weight in a distant band can pull a mark far out, and the centre too.", "Densities of states are of both spins, and are converged to about 5%, except beside narrow peaks and in dips. Those at the Fermi level are averaged over about 0.1 eV, so beside a steep edge they take in its tail.", "The rest of the states lies in shells that aren't named, such as most elements' outer s, or in no orbital, as between the atoms. Most metals' empty p shells aren't projected on, so their neighbours' counts and shares take in part of that weight.", "The remaining notes are on the crystal's structure and ground state.", "r²SCAN puts the magnetic metals Cr, Fe and Co too low in energy beside many of their compounds, so one that has been made can seem unstable, most of all where that element is among its competing phases.", "r²SCAN can give a metal moments that are too large, or that the real one lacks, and can choose the wrong order."], "caution": "The crystal's structure or ground state is in some doubt; see the notes after the results.", "values": {"filled_shells": {"Cr 3d": {"electrons_per_atom": 5.1, "centre_eV": -2.77, "lower_mark_eV": -6.7, "upper_mark_eV": -0.5}, "Al 3p": {"electrons_per_atom": 2.2, "centre_eV": -3.81, "lower_mark_eV": -7.8, "upper_mark_eV": -1.6}, "Si 3p": {"electrons_per_atom": 2.7, "centre_eV": -4.5, "lower_mark_eV": null, "upper_mark_eV": -1.8}, "C 2p": {"electrons_per_atom": 3.2, "centre_eV": -5.01, "lower_mark_eV": -6.7, "upper_mark_eV": -3.0}}, "states_at_the_fermi_level_per_eV_per_atom": 0.43, "mean_states_per_eV_per_atom_in_ranges_from_the_fermi_level": {"−1.5 to 0 eV": 0.62, "−0.3 to 0 eV": 0.51, "0 to 0.3 eV": 0.42, "0 to 1.5 eV": 0.7}, "shares_at_the_fermi_level_percent": {"Cr 3d": 86, "C 2p": 5, "Si 3p": 3, "Al 3p": 2, "the rest": 4}, "states_at_the_fermi_level_per_eV_per_atom_of_its_element": {"Cr 3d": 0.74, "Al 3p": 0.056, "Si 3p": 0.12, "C 2p": 0.089}}, "structure": {"cell": {"a": 2.866, "c": 12.349}, "sites": [["Cr", "2g", 0, 0, 0.348], ["Cr", "2h", "1/3", "2/3", 0.17], ["Al", "1a", 0, 0, 0], ["Si", "1d", "1/3", "2/3", 0.5], ["C", "2i", "2/3", "1/3", 0.2571]], "relaxed_in": "r²SCAN", "starting_structure": "a calculated one from the Open Quantum Materials Database"}, "ground_state": {"method": "r²SCAN", "program": "our DFT code", "energy_above_hull_meV_per_atom": 36, "magnetic_order": "antiferromagnetic"}, "notes_on_the_results": {"notes": ["Part of Si 3p lies far down, among the s bands, which pull its lower mark down to −9.2 eV, so that isn't given as a value.", "Within 1.5 eV of the Fermi level the density of states, per eV and atom and averaged over about 0.1 eV, is highest (0.99) at +0.85 eV. Within 1.5 eV of the Fermi level it is lowest (0.40) at +0.05 eV.", "The remaining notes are on the crystal's structure and ground state.", "In its magnetic order, a distortion strains the crystal by up to 0.8% and shifts atoms by up to 0.04 Å, which is averaged out in the structure that is given."]}, "run_times": {"this_property": ["Our DFT code, r²SCAN single point with density of states (16 atoms, 252 k-points, 1,794-point k-mesh for the density of states, spin-polarised): 74 s on 16 vCPUs (AMD EPYC)."]}}